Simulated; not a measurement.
{"formula": "KMo3O9", "space_group": "C2/m", "property": "relaxed structure and ground state", "method": {"name": "vdW-DF-cx", "program": "VASP 6.6.1", "in_general": "The crystal is relaxed with density functional theory in VASP, a plane-wave PAW code, using vdW-DF-cx, a nonlocal van der Waals functional, with spin. DFT starts from a learned potential's guess (PET-MAD or PET-OMat) where that lies near the starting structure, and from the starting structure too where the guess goes far. A few collinear magnetic orders are tried wherever a moment survives, and the relaxation keeps the starting symmetry unless such an order lowers it. All this is at 0 K, for perfectly ordered crystals, without zero-point energy, spin–orbit coupling or a Hubbard U. VASP gives the energies, forces and stresses, and our own optimiser moves the atoms and the cell, with the stress corrected for the finite cutoff."}, "values": {"volume_Å3_per_atom": 13.7, "density_g_per_cm3": 4.39, "formation_energy_eV_per_atom": -2.084, "band_gap_eV": 0.7, "least_direct_gap_eV": 0.75, "magnetic_order": "none"}, "structure": {"cell": {"a": 14.522, "b": 7.692, "c": 6.383, "beta": 92.41}, "sites": [["K", "4i", 0.1876, 0, 0.8383], ["Mo", "4i", 0.3781, 0, 0.3616], ["Mo", "8j", 0.0597, 0.2401, 0.268], ["O", "4g", 0, 0.2404, 0], ["O", "4i", 0.0393, 0, 0.2959], ["O", "4i", 0.2756, 0, 0.484], ["O", "4i", 0.3501, 0, 0.099], ["O", "4i", 0.4609, 0, 0.6929], ["O", "8j", 0.0825, 0.2616, 0.5889], ["O", "8j", 0.1713, 0.2392, 0.2012]], "relaxed_in": "vdW-DF-cx", "starting_structure": "a measured one from the Crystallography Open Database", "before_relaxation": {"space_group": "C2/m", "cell": {"a": 14.299, "b": 7.737, "c": 6.394, "beta": 92.62}, "sites": [["K", "4i", 0.183, 0, 0.8351], ["Mo", "4i", 0.377, 0, 0.3594], ["Mo", "8j", 0.0601, 0.2396, 0.269], ["O", "4g", 0, 0.2415, 0], ["O", "4i", 0.0401, 0, 0.2951], ["O", "4i", 0.2739, 0, 0.4824], ["O", "4i", 0.3473, 0, 0.0967], ["O", "4i", 0.4615, 0, 0.6897], ["O", "8j", 0.0835, 0.2622, 0.5911], ["O", "8j", 0.1726, 0.2412, 0.2037]]}}, "measured": ["Measured at an unlisted temperature: a = 14.299 Å, b = 7.737 Å, c = 6.394 Å and β = 92.62° (Zeitschrift für Naturforschung B 32, 365, 1977; COD 7221173). The relaxed volume is 0.8% larger. In the measured cell, the relaxed fractional coordinates put every atom within 0.07 Å of its measured place."], "notes_on_the_results": {"notes": ["Relaxed KMo₃O₉: space group C2/m, 26 atoms in the primitive cell, 13.70 Å³ per atom, 4.39 g/cm³", "Neighbours: K has 9 O (8 at 2.64 to 2.98 and 1 at 3.37 Å) [2 more O at 3.48 Å]. Mo1 has 6 O (2 at 1.71, 2 at 1.94 and 2 at 2.38 to 2.39 Å, the nearest two 106° apart) [MoO₆ octahedron, uneven bonds, angles 71 to 106°]. Mo2 has 6 O at 1.69 to 2.30 Å [MoO₆ octahedron, uneven bonds, angles 73 to 100°]. O1 has 2 Mo at 1.88 Å (180° apart). O2 has 2 Mo at 1.88 Å (158° apart) and 1 K at 3.37 Å. O3 and O4 have 1 Mo at 1.71 Å and 1 K at 2.64 to 2.83 Å. O5 has 4 Mo (2 at 2.04, 1 at 2.38 and 1 at 2.39 Å, the nearest two 157° apart). O6 has 3 Mo (1 at 1.94, 1 at 2.07 and 1 at 2.30 Å) and 1 K at 2.95 Å. O7 has 1 Mo at 1.69 Å and 2 K at 2.89 and 2.98 Å. The shortest Mo–Mo distance is 3.20 Å and K–Mo 3.85 Å.", "Formation energy: −2.084 eV per atom, from bcc K (space group Im-3m), bcc Mo (space group Im-3m) and O₂ molecules.", "Magnetism: no moments. No lower state came from starting with parallel or opposed spins.", "Band gap (vdW-DF-cx): 0.70 eV, indirect, from the zone-boundary point k = (0.5, 0.5, 0) to a point near k = (0.01, 0.5, −0.31). The least direct gap is 0.75 eV, at the zone-boundary point k = (0.5, 0.5, 0). Here k is in the reciprocal axes of the conventional cell."]}, "run_times": {"this_calculation": ["The learned potential PET-MAD, first guess at the structure, which DFT may not use (26 atoms): 11 s on 4 vCPUs (Intel Xeon).", "VASP, vdW-DF-cx single point, 4 runs (26 atoms): from 64 s (18 k-points, light settings) to 2.8 min (60 k-points) on 32 vCPUs (AMD EPYC), summing to 7.3 min.", "The learned potential PET-OMat, finite-difference Hessian to precondition DFT's relaxation (26 atoms): 11 s on 4 vCPUs (AMD EPYC).", "VASP, vdW-DF-cx relaxation (26 atoms, 18 k-points, 4 steps): 5.1 min on 32 vCPUs (AMD EPYC).", "VASP, vdW-DF-cx single point with band energies (26 atoms, 60 k-points, bands at 171 k-points): 17 min on 32 vCPUs (AMD EPYC).", "Together these used 16 vCPU-hours."]}}